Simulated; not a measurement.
{"formula": "NiPd2Cu6", "space_group": "C2/m", "property": "magnetic ground state among collinear orders", "method": {"name": "r²SCAN", "program": "dft", "known_error": "On metals of V to Ni other than oxides and halides in our tests, it told rightly whether a magnet has a net moment or is an antiferromagnet in 82 of 96, made strong magnets' net moments 14% too large on average, and gave moments to 13 of 22 that have no magnetic order. Its competing phases and elements may have used any of our builds. Put on one zero, their energies agreed within 0.13 meV per atom in nine of ten, but about one magnetic run in fifty ended in another state."}, "notes": ["The moments are spins alone, and a site's is that within a sphere whose radius is about 0.4 of its atom's shortest bond.", "Plain r²SCAN's moments in the antiferromagnetic metals that we tested were about right where the measured ones are large, but 1 to 2 μB too high where those are about 2 μB or less. Plain r²SCAN also gives moments, small or large, to many metals that have no magnetic order."], "caution": "Some of these results are doubtful; see the notes after them.", "structure": {"cell": {"a": 10.94, "b": 3.628, "c": 5.817, "beta": 108.38}, "sites": [["Ni", "2a", 0, 0, 0], ["Pd", "4i", 0.4429, 0, 0.6726], ["Cu", "4i", 0.1159, 0, 0.6763], ["Cu", "4i", 0.2236, 0, 0.3271], ["Cu", "4i", 0.3309, 0, 0.0014]], "relaxed_in": "r²SCAN", "starting_structure": "a calculated one from the Alexandria database"}, "values": {"magnetic_order": "antiferromagnetic", "kind_of_order_is_decided_in_this_method": true, "net_moment_μB_per_formula_unit": 0.0, "site_moments_μB": {"Ni": [0.57, -0.57], "Pd": [0.06, -0.06]}, "list_of_orders": [{"order": "the ground state's order (spins opposed in none of the Ni–Ni pairs at 3.62 Å, all at 5.78 Å and none at 5.82 Å)", "energy_meV_per_magnetic_atom": -9.5}, {"order": "spins opposed in none of the Ni–Ni pairs at 3.62 Å, none at 5.78 Å and all at 5.82 Å", "energy_meV_per_magnetic_atom": -3.3}, {"order": "spins opposed in none of the Ni–Ni pairs at 3.62 Å, all at 5.78 Å and all at 5.82 Å", "energy_meV_per_magnetic_atom": -1.5}, {"order": "parallel spins", "energy_meV_per_magnetic_atom": 0}, {"order": "spins opposed in all of the Ni–Ni pairs at 3.62 Å, half at 5.78 Å and all at 5.82 Å (0.4 μB on Ni)", "energy_meV_per_magnetic_atom": 24}]}, "ground_state": {"method": "r²SCAN", "program": "dft", "energy_above_hull_meV_per_atom": 45}, "notes_on_the_results": {"notes": ["By their coarse meshes of k-points, the list's energies can be several meV off.", "Spins are parallel out to 3.63 Å, and opposed in all of the Ni–Ni pairs at 5.76 Å and in none at 5.82 Å. The spins form alternating (100) layers, 5.2 Å apart.", "This is the lowest state found from eight collinear starts. The list's distances and energies, per Ni, are from rougher runs with fewer k-points, on the structure relaxed from parallel spins. With the two compared states relaxed and with the full k-points, this state lies 5.7 meV per Ni below parallel spins. The list leaves out further states, from +13.0 up."]}}